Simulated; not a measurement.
{"formula": "Sr2Au2Zn", "space_group": "C2/m", "property": "plasma frequency and Fermi velocity", "method": {"name": "r²SCAN", "program": "The DFT code and BoltzTraP2 26.3.1", "known_error": "In our tests on 28 metals, its plasma frequencies missed the measured ones by 13% in the median and were mostly too high, most of all in the magnets Fe and FeSn, at 1.7 and 2.6 times the measured."}, "notes": ["BoltzTraP2 interpolated the bands from 4449 irreducible k-points. The sums over the Fermi surface are at 300 K, without spin–orbit coupling. The plasma frequency is Drude's, unscreened. All electrons are taken to have one mean free path λ, which isn't calculated. Correlations that make electrons heavier are left out."], "structure": {"cell": {"a": 11.423, "b": 4.556, "c": 11.477, "beta": 118.47}, "sites": [["Sr", "4i", 0.0123, 0, 0.34], ["Sr", "4i", 0.1907, 0, 0.1117], ["Au", "4i", 0.3475, 0, 0.433], ["Au", "4i", 0.4881, 0, 0.1224], ["Zn", "4i", 0.2788, 0, 0.6459]], "relaxed_in": "r²SCAN", "starting_structure": "a calculated one from the Alexandria database"}, "values": {"plasma_frequency_eV": 3.18, "rms_fermi_velocity_1e5_m_per_s": 4.76, "resistivity_times_mean_free_path_1e-16_ohm_m2": 24.7, "lowest_plasma_frequency_eV": 2.67, "highest_plasma_frequency_eV": 3.72, "resistivity_times_mean_free_path_along_best_axis_1e-16_ohm_m2": 18.5, "resistivity_times_mean_free_path_along_worst_axis_1e-16_ohm_m2": 32.2}, "ground_state": {"method": "r²SCAN", "program": "dft", "energy_above_hull_meV_per_atom": 15, "magnetic_order": "none"}, "notes_on_the_results": {"notes": ["The plasma frequency is 3.72 eV along b, 3.06 at 10° from the normal to the ab plane and 2.67 at 10° from a, with a root mean square of 3.18. On their own k-mesh, these sums have 0.45 states per eV and atom at the Fermi level.", "The resistivity times λ is 18.5 × 10⁻¹⁶ Ω m² along b, 27.6 at 11° from the normal to the ab plane and 32.2 at 11° from a, with a harmonic mean of 24.7."]}, "run_times": {"this_property": ["r²SCAN single point with band energies, 13 runs (10 atoms, 200 k-points): from 12 s (bands at 86 k-points) to 43 s (bands at 1,113 k-points) on 16 vCPUs (AMD EPYC), summing to 6.9 min.", "BoltzTraP2, band interpolation and Boltzmann transport, 4 runs (10 atoms, 7 bands): from 4 s (86 irreducible k-points) to 17 s (1,713 irreducible k-points) on 4 vCPUs (AMD EPYC), summing to 31 s.", "BoltzTraP2, band interpolation and Boltzmann transport (10 atoms, 7 bands, 4,449 irreducible k-points): 47 s on 32 vCPUs (AMD EPYC).", "Together these used 2.3 vCPU-hours."]}}